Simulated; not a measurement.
{"formula": "CaSbO3", "space_group": "R3", "property": "surface energy and band edges", "of": {"face": "(0 0 0 1)", "terminations": ["Sb, with 3 O at 0.99 Å beneath it as cut", "Sb, with 3 O at 0.72 Å beneath it as cut"]}, "method": {"name": "r²SCAN on a slab, with HSE06 for the band edges that are marked so", "program": "dft", "known_error": "We haven't tested such a face's values against measurement."}, "notes": ["The surface stress is rough: in our test on one face of a metal, it went from 0.8 to 1.9 N/m with the mesh and the thickness.", "The cut breaks 21.3 Sb–O (1.98 to 2.28 Å) bonds per nm², for the two new faces together.", "The slab's two sides differ, so its energy and stress are their means, and any pair of numbers is in the order of the terminations.", "The slab is bare and stoichiometric. A learned potential (PET-OMat) chose its cut and starting positions, from which r²SCAN relaxed it, with its middle held. A reconstruction may have been missed.", "The values leave out spin–orbit coupling.", "The remaining notes are on the crystal's structure and ground state.", "The gap in r²SCAN is typically 20 to 30% too narrow, by our tests."], "caution": "Some of these results are doubtful; see the notes after them.", "structure": {"cell": {"a": 5.702, "c": 14.846}, "sites": [["Ca", "3a", 0, 0, 0], ["Ca", "3a", 0, 0, 0.2727], ["Sb", "3a", 0, 0, 0.4851], ["Sb", "3a", 0, 0, 0.784], ["O", "9b", 0.0703, 0.7327, 0.5519], ["O", "9b", 0.0801, 0.3774, 0.069]], "relaxed_in": "r²SCAN", "starting_structure": "a calculated one from the Open Quantum Materials Database", "slab": {"atoms": 50, "thickness_A": 24.7, "surface_cell": {"a": 5.7, "b": 5.7, "gamma": 120.0}}}, "values": {"mean_surface_energy_J_per_m2": 0.56, "ionisation_energy_eV": null, "electron_affinity_eV": null, "mean_tensile_surface_stress_averaged_over_directions_N_per_m": 2.8, "outer_atoms_move_out_from_slab_middle_A": [{"Sb": -0.17}, {"Sb": 0.04}]}, "ground_state": {"method": "r²SCAN", "program": "dft", "energy_above_hull_meV_per_atom": 136, "magnetic_order": "none"}, "notes_on_the_results": {"notes": ["Once relaxed, the slab seems to have an electric field inside, which tilts its levels from one face to the other. So its levels are unreliable, and aren't given as values.", "The surface energy isn't converged with thickness: a thinner slab gives 0.67 J/m².", "The slab has no gap, because its faces have states of their own or charge passes between them. Moments or a larger reconstruction could open a gap and lower the energy.", "The surface stress isn't converged with thickness: a thinner slab gives 2.1 N/m."]}, "run_times": {"this_property": ["The learned potential PET-OMat, first guess at the structure, which DFT may not use (10 atoms): 18 s on 4 vCPUs (Intel Xeon).", "The learned potential PET-OMat, screening and relaxations of candidate slabs, 5 runs (at most 128 atoms): from 68 s (1 face) to 8.5 min (13 faces) on 16 vCPUs, summing to 17 min.", "r²SCAN single point, 21 runs: from 14 s (20 atoms, 72 k-points) to 16 min (120 atoms, 40 k-points, cell with vacuum) on 16 vCPUs, summing to 49 min.", "r²SCAN single point, 6 runs: from 10 s (10 atoms, 80 k-points) to 26 s (30 atoms, 16 k-points, cell with vacuum) on 4 vCPUs (Intel Xeon), summing to 89 s.", "r²SCAN relaxation in a fixed cell, 3 runs (cell with vacuum): from 16 s (30 atoms, 9 k-points, 6 steps) to 43 s (50 atoms, 49 k-points, 10 steps) on 16 vCPUs, summing to 92 s.", "HSE06 single point with band energies (10 atoms, 4×4×4 k-mesh, bands at 1 k-point): 16 s on 16 vCPUs (AMD EPYC).", "r²SCAN single point with band energies (10 atoms, 4×4×4 k-mesh, bands at 1 k-point): 6 s on 4 vCPUs (Intel Xeon).", "HSE06 single point (30 atoms, 16 k-points, cell with vacuum): 80 s on 16 vCPUs (Intel Xeon).", "Together these used 19 vCPU-hours.", "These runs were for 6 cuts of its faces together."]}}